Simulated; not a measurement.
{"formula": "Fr4Pa3O10", "space_group": "I4/mmm", "property": "optical response and colour of a metal", "method": {"name": "r²SCAN", "program": "dft", "known_error": "In our tests on 21 metals, its reflectance near 633 nm missed the measured one by 4 percentage points in the median, but by 19 to 28 in copper, TiN and AuAl₂, and in an earlier test by 38 in VN."}, "notes": ["The spectrum is that of independent particles, without local fields or spin–orbit coupling. The free electrons' damping isn't calculated, but taken as 0.1 eV. The transitions between bands are smeared by 0.1 eV, and their lifetimes, which would smooth peaks and dips, are left out.", "A reflectance is a flat surface's at normal incidence, and the colour is that of its mirror reflection in daylight. They and ε are means over polarisations. The film is free-standing and has that mean ε, and the sunlight is AM1.5G. The sphere is far smaller than the wavelength, and a value for a range is a mean over photon energy.", "Correlation, which makes the electrons of a narrow f band heavier, is left out, so the real plasma energies are probably lower. r²SCAN misplaces the f levels of Pa, so the transitions from or to them are unreliable.", "The lowest plasmon is taken as the first energy at which ε₁ rises through zero with an ε₂ under 2, or under 5 if that zero is sharp. The strongest peak of energy loss can lie far higher.", "The remaining notes are on the crystal's structure and ground state.", "Nearly all the compounds of Fr from which the hull is built are copies of like elements' compounds, so a missing competing phase is likelier than usual.", "Few compounds of Pa have been made, so a missing competing phase is likelier than usual."], "caution": "The crystal's structure or ground state is in some doubt; see the notes after the results.", "structure": {"cell": {"a": 4.466, "c": 33.426}, "sites": [["Fr", "4e", 0, 0, 0.2923], ["Fr", "4e", 0, 0, 0.4325], ["Pa", "2a", 0, 0, 0], ["Pa", "4e", 0, 0, 0.1338], ["O", "4c", 0, 0.5, 0], ["O", "4e", 0, 0, 0.065], ["O", "4e", 0, 0, 0.1932], ["O", "8g", 0, 0.5, 0.1343]], "relaxed_in": "r²SCAN", "starting_structure": "a guess, made by putting other elements into another crystal's structure, with its cell estimated from like compounds, by learned potentials and a fit to DFT's volumes"}, "values": {"unscreened_plasma_energy_of_free_electrons_eV": 1.33, "least_unscreened_plasma_energy_over_polarisations_eV": 0.97, "polarisation_of_plasmon_and_onset": "across c", "lowest_plasmon_eV": 0.83, "interband_onset_eV": null, "width_of_clear_window_above_plasmon_eV": 3.15, "reflectance_percent": {"450 nm": 12, "550 nm": 10, "633 nm": 9, "650 nm": 9}, "permittivity_at_633_nm": {"ε1": 3.4, "ε2": 0.54}, "interband_ε2": {"0.5 eV": 1.9, "0.75 eV": 1.4, "1 eV": 0.98, "1.25 eV": 0.45, "1.5 eV": 0.67, "2 eV": 0.53, "3 eV": 0.0, "5 eV": 2.4}, "colour_CIELAB": {"L*": 37, "a*": 1, "b*": -5, "C*": 5}, "sunlight_absorbed_by_an_opaque_piece_percent": 86, "daylight_through_a_10_nm_film_percent": 94, "width_of_hyperbolic_range_eV": 0.0, "absorption_of_a_small_sphere_in_water_um2_per_um3": {"400 to 700 nm": 1.2, "700 to 1350 nm": 3.8}, "mean_interband_ε2_from_800_to_2500_nm": 0.98}, "ground_state": {"method": "r²SCAN", "program": "dft", "energy_above_hull_meV_per_atom": 6, "magnetic_order": "none"}, "notes_on_the_results": {"notes": ["The free electrons' plasma energy is 1.33 eV (1.5 across c and 1.0 along c). The plasmon is given for light polarised across c, where the crystal conducts best. With the transitions between bands, the lowest plasmon lies at 0.83 eV, where that polarisation's ε₁ rises through zero and ε₂, with the free electrons' part, is 0.57. By axis, the lowest plasmons are: 0.83 eV across c and 1.14 eV along c.", "Up to 8 eV, the mean ε₂ of the transitions between bands has local peaks of 0.69 at 1.5 eV, 3.4 at 4.4 eV and 3.9 at 7.2 eV. For light polarised across c, the ε₂ of the transitions between bands is already over 1 at 0.3 eV, the lowest energy that is looked at, so no onset is given. But it falls under 1 higher up. Counting only energies below 5 eV, it stays there longest from 0.55 eV, and that stretch ends at 3.98 eV. It stays under 1 from the plasmon up to 3.98 eV, which is a clear window of 3.15 eV.", "Between 0.5 and 5 eV, a small sphere of it in water absorbs with its most prominent peak at 0.63 eV, where its cross-section for each volume is 36 μm² per μm³ and ε is −3.3 + 1.5i for the polarisation that absorbs most. The sphere's plasmon needs ε₁ near −3.5 and a small ε₂.", "From 0.83 eV to 1.13 eV, ε₁ is negative for one polarisation and positive for another. But to count as hyperbolic it has to be larger in size than ε₂ in both, and no such range is 0.05 eV wide. Within that stretch it comes nearest at 1.04 eV, where ε is 1.8 + 0.32i across c and −1.4 + 2.0i along c.", "The remaining notes are on the crystal's structure and ground state.", "r²SCAN puts the filled 5f levels of protactinium too high and the empty ones too low, which can close a gap. Such salts are usually insulators, so the real crystal may well have a gap.", "Spin–orbit coupling takes the ground state's density of states at the Fermi level from 0.37 to 0.23 per eV per atom."]}, "run_times": {"this_property": ["r²SCAN single point with independent-particle optics (17 atoms, 200 k-points, 132 empty bands, k·p interpolation between the k-points): 75 min on 4 vCPUs (Intel Xeon)."]}}